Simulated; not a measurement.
{"formula": "Yb(O2)F2", "space_group": "C2/m", "property": "altermagnetism and spin splitting", "method": {"name": "r²SCAN+rVV10", "program": "dft", "known_error": "Its classing of a given order agreed with a second analysis for all 137 antiferromagnets in our tests, so it is as sure as the calculated order and structure."}, "notes": ["These values belong to the calculated collinear order, which may well not be the real one, and another order would have others.", "In the calculated order, spins are opposed in all of the Yb–Yb pairs at 3.80 Å and in none at 3.88 Å. The real crystal's pattern can be another.", "The values leave out spin–orbit coupling.", "The remaining notes are on the crystal's structure and ground state.", "r²SCAN binds trivalent Yb too weakly, by about 0.6 eV for each Yb atom beyond its usual error, and divalent YbCl₂ by 0.4, in our tests against measurement. It also puts Yb's filled 4f levels too high, which narrows the gap of a compound of divalent Yb or closes it.", "Beside the open 4f shell of trivalent Ce, Eu or Yb, the gap in r²SCAN+rVV10 usually opens at the 4f levels, and was 4 to 8 times too narrow in our tests on five oxides.", "r²SCAN+rVV10 can choose the wrong magnetic order, or give one to a crystal that really has none."], "caution": "The crystal's structure or ground state is in some doubt; see the notes after the results.", "values": {"is_altermagnet": false, "largest_spin_moment_within_a_sphere_μB": 0.78}, "structure": {"cell": {"a": 6.53, "b": 3.879, "c": 7.106, "beta": 136.81}, "sites": [["Yb", "2a", 0, 0, 0], ["O", "4i", 0.3828, 0, 0.476], ["F", "4i", 0.2393, 0, 0.8804]], "relaxed_in": "r²SCAN+rVV10", "starting_structure": "a calculated one from the Alexandria database"}, "ground_state": {"method": "r²SCAN+rVV10", "program": "dft", "energy_above_hull_meV_per_atom": 175, "magnetic_order": "antiferromagnetic", "kind_of_order_is_decided_in_this_method": false}, "notes_on_the_results": {"notes": ["It isn't an altermagnet, since a translation takes one spin's atoms to the other's, which makes the two spins' bands the same at every k-point. None of the orders that were searched is one.", "The remaining notes are on the crystal's structure and ground state.", "The crystal's relaxation moved far from the starting structure.", "The crystal's strongest bonds, judged by their lengths, formed layers before its relaxation, and now form a three-dimensional network.", "The magnetic order is undecided, since the states that were compared may fill their orbitals differently."]}}